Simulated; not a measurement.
{"formula": "Sr3Ga4", "space_group": "Immm", "property": "relaxed structure and formation energy", "method": {"name": "r²SCAN", "program": "dft", "known_error": "On alloys and other crystals with few anions or none in our tests, it missed measured formation enthalpies by 0.05 eV per atom and volumes by 1.5% on average. Its competing phases and elements may have used one too. Put on one zero, their energies agreed within 0.13 meV per atom in nine of ten, but about one magnetic run in fifty ended in another state."}, "notes": ["A learned potential took the relaxation's first steps, and DFT finished it. No distortion of lower symmetry was looked for, except any that an order of spins or orbitals brings, so the crystal may be unstable against one.", "The hull is built from a list of measured and predicted phases of these elements, in the same method. Most of those were relaxed by a learned potential and then loosely by DFT, which in a few left the potential's cell as it was.", "The states at the Fermi level are averaged over about 0.1 eV.", "A label such as Sr1 counts that element's sites, in the structure's order.", "Our list of phases has no other structure of this formula, so none was compared."], "structure": {"cell": {"a": 4.363, "b": 4.769, "c": 19.4}, "sites": [["Sr", "2a", 0, 0, 0], ["Sr", "4j", 0.5, 0, 0.1827], ["Ga", "4i", 0, 0, 0.4352], ["Ga", "4j", 0.5, 0, 0.3677]], "relaxed_in": "r²SCAN", "before_relaxation": {"source": "a calculated one from the Alexandria database", "space_group": "Immm", "cell": {"a": 4.351, "b": 4.81, "c": 19.646}, "sites": [["Sr", "2a", 0, 0, 0], ["Sr", "4j", 0.5, 0, 0.1834], ["Ga", "4i", 0, 0, 0.4361], ["Ga", "4j", 0.5, 0, 0.365]]}}, "values": {"formation_energy_eV_per_atom": -0.532, "energy_above_hull_meV_per_atom": 13, "cohesive_energy_eV_per_atom": 2.92, "band_gap_eV": 0.0, "states_at_fermi_level_per_eV_per_atom": 0.59, "unenhanced_sommerfeld_coefficient_mJ_per_K2_per_mol_of_atoms": 1.4, "density_g_per_cm3": 4.46, "volume_Å3_per_atom": 28.84, "magnetic_order": "none", "dimensions_of_bonding": 3, "is_polar": false, "nearest_neighbours_Å": {"Ga–Ga": 2.51, "Sr–Ga": 3.3}, "neighbours": {"Sr1": "12 Ga (8 at 3.47 and 4 at 3.50 Å) and 4 Sr at 4.16 Å", "Sr2": "7 Ga (2 at 3.30, 4 at 3.38 and 1 at 3.59 Å) and 6 Sr (4 at 4.15 and 2 at 4.16 Å)", "Ga1": "3 Ga (1 at 2.51 and 2 at 2.54 Å) and 6 Sr (2 at 3.30 and 4 at 3.47 Å)", "Ga2": "2 Ga at 2.54 Å (118° apart) and 7 Sr (4 at 3.38, 2 at 3.50 and 1 at 3.59 Å)"}, "lowest_mixture_of_other_formulas": [{"formula": "SrGa2", "space_group": "P6/mmm", "share_of_atoms": 0.524, "formation_energy_eV_per_atom": -0.602, "structure_is_from": "the Materials Project"}, {"formula": "Sr8Ga7", "space_group": "P2_13", "share_of_atoms": 0.476, "formation_energy_eV_per_atom": -0.481, "structure_is_from": "the Materials Project"}], "energy_above_that_mixture_meV_per_atom": 13}, "notes_on_the_results": {"notes": ["The formation energy is relative to fcc Sr (ferromagnetic in r²SCAN, unlike the real metal; the moments lower it by about 8 meV per atom) and α-Ga.", "The relaxed crystal is itself among the listed phases, one from Alexandria.", "No moments survive from a start with parallel spins."]}, "run_times": {"relaxation_and_ground_state": ["The learned potential PET-MAD, first guess at the structure, which DFT may not use (7 atoms): 11 s on 4 vCPUs (AMD EPYC).", "r²SCAN single point, 4 runs (7 atoms): from 5 s (160 k-points, light settings) to 18 s (160 k-points, spin-polarised, light settings) on 4 vCPUs, summing to 45 s.", "r²SCAN relaxation, 2 runs (7 atoms, 5 steps): 6 s (200 k-points) and 9 s (480 k-points) on 16 vCPUs (AMD EPYC).", "r²SCAN single point with band energies (7 atoms, 243 k-points, bands at 220 k-points): 17 s on 4 vCPUs (Intel Xeon Platinum 8488C).", "Together these used 8.9 vCPU-minutes."]}}